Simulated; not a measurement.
{"formula": "LiLuOSe", "space_group": "P4/nmm", "property": "electric field gradients and quadrupole couplings", "method": {"name": "r²SCAN", "program": "dft", "known_error": "In our tests on 74 crystals, 83 quadrupole couplings of various elements lay typically 10% from the measured ones, and within 25% four times in five, though small ones can be far off."}, "notes": ["The gradients are for atoms at rest. Vzz is the tensor's principal value of largest size. A coupling is the size of eQVzz/h, for the isotope's tabulated quadrupole moment Q (Stone, IAEA, INDC(NDS)-0833, 2021).", "Spin–orbit coupling is left out, which can move the gradients at and beside Lu. In our tests it moved some heavy elements' by next to nothing, and Bi's in Bi₂Se₃ by over half.", "The remaining notes are on the crystal's structure and ground state.", "The gap in r²SCAN is typically 20 to 30% too narrow, by our tests."], "structure": {"origin_choice": 2, "cell": {"a": 3.833, "c": 8.824}, "sites": [["Li", "2a", 0.75, 0.25, 0], ["Lu", "2c", 0.25, 0.25, 0.3788], ["O", "2b", 0.75, 0.25, 0.5], ["Se", "2c", 0.25, 0.25, 0.8164]], "relaxed_in": "r²SCAN", "starting_structure": "a calculated one from the Open Quantum Materials Database"}, "values": {"sites": {"Li": {"Vzz_1e21_V_per_m2": -0.066, "asymmetry": 0.0, "Vzz_axis": "along c", "isotope": "7Li", "quadrupole_coupling_size_MHz": 0.064, "highest_NQR_line_MHz": 0.032}, "Lu": {"Vzz_1e21_V_per_m2": 21.3, "asymmetry": 0.0, "isotope": "175Lu", "quadrupole_coupling_size_MHz": 1797, "highest_NQR_line_MHz": 385}, "O": {"Vzz_1e21_V_per_m2": 0.54, "asymmetry": 0.0, "isotope": "17O", "quadrupole_coupling_size_MHz": 0.334, "highest_NQR_line_MHz": 0.1}, "Se": {"Vzz_1e21_V_per_m2": -1.48, "asymmetry": 0.0}}}, "ground_state": {"method": "r²SCAN", "program": "dft", "energy_above_hull_meV_per_atom": 53, "magnetic_order": "none"}, "run_times": {"this_property": ["r²SCAN single point with electric field gradients (8 atoms, 294 k-points): 12 s on 4 vCPUs (Intel Xeon)."]}}